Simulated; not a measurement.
{"formula": "CsNaAl2Br8", "space_group": "R-3", "property": "electric field gradients and quadrupole couplings", "method": {"name": "r²SCAN+rVV10", "program": "dft", "known_error": "In our tests on 74 crystals, 83 quadrupole couplings of various elements lay typically 10% from the measured ones, and within 25% four times in five, though small ones can be far off."}, "notes": ["The gradients are for atoms at rest. Vzz is the tensor's principal value of largest size. A coupling is the size of eQVzz/h, for the isotope's tabulated quadrupole moment Q (Stone, IAEA, INDC(NDS)-0833, 2021). A site's number counts its element's sites in the structure's order.", "The remaining notes are on the crystal's structure and ground state.", "The gap of a halide in r²SCAN+rVV10 is typically 25 to 35% too narrow, by our tests."], "values": {"sites": {"Cs": {"Vzz_1e21_V_per_m2": -0.66, "asymmetry": 0.0, "isotope": "133Cs", "quadrupole_coupling_size_MHz": 0.055, "highest_NQR_line_MHz": 0.012}, "Na": {"Vzz_1e21_V_per_m2": -0.068, "asymmetry": 0.0, "isotope": "23Na", "quadrupole_coupling_size_MHz": 0.171, "highest_NQR_line_MHz": 0.085}, "Al": {"Vzz_1e21_V_per_m2": -0.127, "asymmetry": 0.0, "isotope": "27Al", "quadrupole_coupling_size_MHz": 0.449, "highest_NQR_line_MHz": 0.135}, "Br1": {"Vzz_1e21_V_per_m2": 26.6, "asymmetry": 0.0, "Vzz_axis": "along c (towards a neighbouring Al)", "isotope": "79Br", "quadrupole_coupling_size_MHz": 199, "highest_NQR_line_MHz": 99.4}, "Br2": {"Vzz_1e21_V_per_m2": 27.1, "asymmetry": 0.26, "Vzz_axis": "towards a neighbouring Al", "isotope": "79Br", "quadrupole_coupling_size_MHz": 202, "highest_NQR_line_MHz": 102}}}, "structure": {"cell": {"a": 6.786, "c": 29.089}, "sites": [["Cs", "3a", 0, 0, 0], ["Na", "3b", 0, 0, 0.5], ["Al", "6c", 0, 0, 0.251], ["Br", "6c", 0, 0, 0.3303], ["Br", "18f", 0.0005, 0.3535, 0.4408]], "relaxed_in": "r²SCAN+rVV10", "starting_structure": "a calculated one from the Alexandria database"}, "ground_state": {"method": "r²SCAN+rVV10", "program": "dft", "energy_above_hull_meV_per_atom": 0, "magnetic_order": "none"}, "notes_on_the_results": {"notes": ["By Löwdin's projections, Br1's p orbital along the axis of Vzz holds 1.63 electrons, and the two across it 1.87 each on average; Br2's p orbital along the axis of Vzz holds 1.64 electrons, and the two across it 1.89 each on average. These counts move charge from anions to cations, so they compare only between sites with like neighbours, and to about 0.03 electron. In our tests such counts followed large changes of a gradient, but not always those of about 10%."]}, "run_times": {"this_property": ["r²SCAN+rVV10 single point with electric field gradients (12 atoms, 108 k-points): 20 s on 4 vCPUs (Intel Xeon).", "r²SCAN+rVV10 single point (12 atoms, 108 k-points): 26 s on 4 vCPUs (Intel Xeon).", "Together these used 3.1 vCPU-minutes."]}}